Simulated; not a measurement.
{"formula": "Ba5V5O14", "space_group": "P-3m1", "property": "surface energy and band edges", "of": {"face": "(0 1 -1 1)", "terminations": ["Ba, with Ba at 0.44 Å and O at 0.70 Å beneath it as cut", "Ba, with O at 0.25 Å beneath it as cut"]}, "method": {"name": "r²SCAN on a slab", "program": "dft", "known_error": "Magnets with a gap are untested, and on ten faces of other crystals ionisation energies were on average 0.8 eV too low in r²SCAN and 0.4 eV off in HSE06, and up to 1.7 and 1.1 too low."}, "notes": ["The band edges given are the crystal's own.", "The surface stress is rough: in our test on one face of a metal, it went from 0.8 to 1.9 N/m with the mesh and the thickness.", "The moments are sizes, for each element's outermost atoms, however deep those lie. Each is within a sphere whose radius is about 0.4 of its atom's shortest bond, so a change in that bond at the face changes the value by that alone.", "The cut breaks 26.6 Ba–O (2.64 to 3.34 Å) and 2.7 V–O (2.10 to 2.11 Å) bonds per nm², for the two new faces together.", "The slab's two sides differ, so its energy and stress are their means, and any pair of numbers is in the order of the terminations.", "The slab's atoms weren't shaken in DFT, so any distortion that orders the orbitals at the face may have been missed. In our tests with a U on six faces whose ions have a choice of orbitals, shaking lowered two surface energies, by 12 and 23%.", "The slab is bare and stoichiometric. A learned potential (PET-OMat) chose its cut and starting positions, from which r²SCAN relaxed it, with its middle held. A reconstruction may have been missed.", "The remaining notes are on the crystal's structure and ground state.", "r²SCAN can choose the wrong magnetic order, or give one to a crystal that really has none."], "caution": "Some of these results are doubtful; see the notes after them.", "values": {"mean_surface_energy_J_per_m2": 0.9, "ionisation_energy_eV": [2.03, 2.03], "electron_affinity_eV": [1.79, 1.79], "work_function_eV": [1.98, 1.98], "mean_tensile_surface_stress_averaged_over_directions_N_per_m": 0.7, "outer_atoms_move_out_from_slab_middle_A": [{"Ba": -0.48}, {"Ba": -0.24}], "moment_within_spheres_of_topmost_atoms_μB": [{"V": 1.31}, {"V": 1.47}], "their_moment_within_spheres_in_the_crystal_μB": [{"V": 1.58}, {"V": 1.66}]}, "structure": {"cell": {"a": 5.78, "c": 12.003}, "sites": [["Ba", "1a", 0, 0, 0], ["Ba", "2d", "1/3", "2/3", 0.237], ["Ba", "2d", "1/3", "2/3", 0.571], ["V", "1b", 0, 0, 0.5], ["V", "2c", 0, 0, 0.2901], ["V", "2d", "1/3", "2/3", 0.8669], ["O", "2d", "1/3", "2/3", 0.0078], ["O", "6i", 0.1527, 0.8473, 0.397], ["O", "6i", 0.1691, 0.8309, 0.8131]], "relaxed_in": "r²SCAN", "starting_structure": "a calculated one from the Materials Project", "slab": {"atoms": 144, "thickness_A": 27.8, "surface_cell": {"a": 5.76, "b": 13.34, "gamma": 102.5}}}, "ground_state": {"method": "r²SCAN", "program": "dft", "energy_above_hull_meV_per_atom": 0, "magnetic_order": "ferrimagnetic"}, "notes_on_the_results": {"notes": ["The slab was started in the crystal's magnetic order, and no other was tried, but the spins of some V atoms near a face turned over.", "The slab has no gap. That may be because its faces have states of their own or charge passes between them, but also because its d or f electrons have filled other orbitals than in the crystal, so all its values are doubtful.", "A calculation of the band edges in HSE06 failed.", "In r²SCAN+U (U = 1 eV on V) the crystal has a gap of 0.37 eV. Here it's relaxed and cut without the U, which our slabs keep only for closed shells, or for magnets with a clear gap. The slab's d or f electrons may still have settled in other orbitals than the crystal's, which isn't checked directly.", "Another cut of this face gives 0.9 J/m², as the mean of its two sides.", "The remaining notes are on the crystal's structure and ground state.", "Learned potentials relaxed some other structures of this formula and put them higher, and DFT didn't calculate them, so one may still be lower.", "A distortion to a lower symmetry strains the crystal by up to 0.3% and shifts atoms by up to 0.03 Å, which is averaged out in the structure that is given.", "Without a U, the gap in r²SCAN of a compound with moments on an open d shell can be several times too narrow."]}, "run_times": {"this_property": ["The learned potential PET-OMat, first guess at the structure, which DFT may not use (48 atoms): 16 s on 4 vCPUs (AMD EPYC).", "The learned potential PET-OMat, screening and relaxations of candidate slabs, 6 runs: from 9 s (at most 96 atoms) to 9.0 min (at most 200 atoms, 5 faces) on 16 vCPUs, summing to 25 min.", "r²SCAN single point, 27 runs (spin-polarised): from 23 min (48 atoms, 360 k-points) to 17 h (240 atoms, 25 k-points, cell with vacuum) on 32 vCPUs, summing to 80 h.", "r²SCAN single point, 10 runs (spin-polarised): from 3.7 min (48 atoms, 60 k-points) to 87 min (144 atoms, 4 k-points, cell with vacuum) on 16 vCPUs, summing to 3.5 h.", "r²SCAN relaxation in a fixed cell, 6 runs (spin-polarised, cell with vacuum): from 75 min (96 atoms, 8 k-points, 12 steps) to 5.0 h (96 atoms, 21 k-points, 9 steps) on 16 vCPUs, summing to 18 h.", "r²SCAN relaxation in a fixed cell, 9 runs (spin-polarised, cell with vacuum): from 5.0 h (240 atoms, 4 k-points, 6 steps) to 15 h (144 atoms, 4 k-points, 13 steps) on 32 vCPUs, summing to 80 h.", "r²SCAN single point with band energies, 3 runs (spin-polarised, cell with vacuum): from 3.9 h (240 atoms, 9 k-points, bands at 14 k-points) to 6.6 h (240 atoms, 25 k-points, bands at 14 k-points) on 32 vCPUs, summing to 17 h.", "r²SCAN single point with band energies (24 atoms, 24 k-points, bands at 1 k-point, spin-polarised): 1.8 min on 4 vCPUs (Intel Xeon).", "r²SCAN single point with band energies (24 atoms, 50 k-points, bands at 1 k-point, spin-polarised): 63 s on 16 vCPUs (Intel Xeon).", "HSE06 single point with band energies, 2 runs (24 atoms, 24 k-points, bands at 3 k-points, spin-polarised): 4.2 to 30 min each on 16 vCPUs.", "PBEsol+U single point, 2 runs (24 atoms, 9 k-points, spin-polarised): 29 s to 4.6 min each on 4 vCPUs (Intel Xeon).", "PBEsol+U search for the lowest filling of the orbitals (24 atoms, 9 k-points, spin-polarised, light settings): 6.4 min on 4 vCPUs (Intel Xeon).", "HSE06 single point, with its SCF unconverged, 5 runs (spin-polarised, cell with vacuum): from 45 min to 92 min (both of those: 144 atoms, 4 k-points) on 32 vCPUs, summing to 5.5 h.", "HSE06 single point (96 atoms, 8 k-points, spin-polarised, cell with vacuum): 16 h on 32 vCPUs (AMD EPYC).", "r²SCAN single point, with its SCF unconverged, 4 runs (spin-polarised, cell with vacuum): from 58 min (144 atoms, 15 k-points) to 5.6 h (240 atoms, 9 k-points) on 32 vCPUs (AMD EPYC), summing to 8.9 h.", "r²SCAN single point, with its SCF unconverged (96 atoms, 15 k-points, spin-polarised, cell with vacuum): 50 min on 16 vCPUs (Intel Xeon).", "r²SCAN single point, out of memory, 4 runs (spin-polarised, cell with vacuum): from 3 s (96 atoms, 60 k-points) to 6 s (144 atoms, 15 k-points) on 32 vCPUs (Intel Xeon), summing to 16 s.", "r²SCAN relaxation in a fixed cell, with its SCF unconverged, 3 runs (spin-polarised, cell with vacuum): from 33 min (96 atoms, 8 k-points) to 82 min (144 atoms, 4 k-points) on 16 vCPUs (AMD EPYC), summing to 2.7 h.", "r²SCAN relaxation in a fixed cell, with its SCF unconverged (144 atoms, 12 k-points, spin-polarised, cell with vacuum, 3 steps): 4.6 h on 32 vCPUs (AMD EPYC).", "HSE06 single point, out of memory, 4 runs (spin-polarised, cell with vacuum): from 53 s (96 atoms, 8 k-points) to 3.3 min (144 atoms, 4 k-points) on 16 vCPUs, summing to 6.7 min.", "r²SCAN relaxation in a fixed cell, out of memory (144 atoms, 12 k-points, spin-polarised, cell with vacuum): 16 s on 32 vCPUs (Intel Xeon).", "Together these used 7206 vCPU-hours.", "These runs were for 7 cuts of its faces together."]}}